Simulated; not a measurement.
{"formula": "TmIrSn", "space_group": "P-62m", "property": "Bader charges", "method": {"name": "r²SCAN, with Bader's analysis of the density", "program": "our DFT code", "known_error": "In our tests on ten compounds of lanthanides with 4f in the core, our DFT code's charge on the lanthanide was 0.03 to 0.08 e higher than VASP's, and no other element's differed by more."}, "notes": ["Sites are numbered by element in the order of the structure's list, and are given only where an element's atoms differ by 0.05 e or more.", "A Bader charge is not an oxidation state: in a salt it's usually smaller, and in an alloy it also counts how the atoms share the space.", "Our own script averages the atoms' charges, and gives any maximum of the density on a bond between two like atoms of a non-metal or metalloid to those atoms.", "Electrons between the atoms, as in an electride, count as an atom's unless the density has a maximum there.", "The values leave out spin–orbit coupling.", "The remaining notes are on the crystal's structure and ground state.", "Tm is calculated as trivalent, with its 4f electrons held in the core, so their moment and levels are left out. Its PAW file is pslibrary's, regenerated with an added f projector that was set by agreement with VASP.", "The ground state's values with spin–orbit coupling are our DFT code's without it, plus the changes that VASP finds in r²SCAN, since our DFT code can't add it with our PAW files that hold 4f electrons in the core."], "caution": "The crystal's structure or ground state is in some doubt; see the notes after the results.", "structure": {"cell": {"a": 7.446, "c": 3.827}, "sites": [["Tm", "3f", 0.4037, 0, 0], ["Ir", "1a", 0, 0, 0], ["Ir", "2d", "1/3", "2/3", 0.5], ["Sn", "3g", 0.737, 0, 0.5]], "relaxed_in": "r²SCAN", "starting_structure": "a calculated one from the Materials Project"}, "values": {"mean_charges_e": {"Tm": 1.64, "Ir": -1.78, "Sn": 0.13}, "charges_of_unlike_sites_e": {"Ir1": -1.62, "Ir2": -1.85}, "mean_basin_volumes_Å3": {"Tm": 14.8, "Ir": 25.7, "Sn": 20.7}}, "ground_state": {"method": "r²SCAN", "program": "our DFT code", "energy_above_hull_meV_per_atom": 0, "magnetic_order_without_4f_moments": "none"}, "notes_on_the_results": {"notes": ["The remaining notes are on the crystal's structure and ground state.", "Learned potentials relaxed some other structures of this formula and put them higher, and DFT didn't calculate them, so one may still be lower."]}, "run_times": {"this_property": ["Our DFT code, r²SCAN single point with Bader charges (9 atoms, 637 k-points): 36 s on 4 vCPUs (AMD EPYC)."]}}